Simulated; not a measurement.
{"formula": "In2Cr2F7", "space_group": "Cmmm", "property": "relaxed structure and formation energy", "method": {"name": "r²SCAN+U (U = 1 eV on Cr)", "program": "dft", "known_error": "On oxides and halides with a U in our tests, it missed measured formation enthalpies by 0.03 eV per atom and volumes by 1% on average. Its competing phases and elements may have used any of our builds. Put on one zero, their energies agreed within 0.13 meV per atom in nine of ten, but about one magnetic run in fifty ended in another state."}, "notes": ["A learned potential took the relaxation's first steps, and DFT finished it. No distortion of lower symmetry was looked for, except any that an order of spins or orbitals brings, so the crystal may be unstable against one.", "The hull is built from a list of measured and predicted phases of these elements, in the same method. Most of those were relaxed by a learned potential and then loosely by DFT, which in a few left the potential's cell as it was.", "The energies of the metals with a U, and of O₂, F₂ and Cl₂, each have a shift that is fitted to measured formation enthalpies.", "In our tests on fluorides of Cr and Co, the method favoured the metal's higher valence by about 0.2 eV per metal atom, which bears on the energy above the hull.", "The states at the Fermi level are averaged over about 0.1 eV.", "A label such as F1 counts that element's sites, in the structure's order.", "The formation energy is relative to tetragonal In, Cr's fitted energy and F₂'s fitted energy.", "Our list of phases has no other structure of this formula, so none was compared.", "r²SCAN+U can choose the wrong magnetic order, or give one to a crystal that really has none."], "caution": "Some of these results are doubtful; see the notes after them.", "structure": {"cell": {"a": 6.42, "b": 8.757, "c": 5.478}, "sites": [["In", "4g", 0.2752, 0, 0], ["Cr", "4j", 0, 0.2437, 0.5], ["F", "2c", 0.5, 0, 0.5], ["F", "4k", 0, 0, 0.244], ["F", "8m", 0.25, 0.25, 0.2644]], "relaxed_in": "r²SCAN+U (U = 1 eV on Cr)", "before_relaxation": {"source": "a calculated one from the Alexandria database", "space_group": "Cmmm", "cell": {"a": 6.563, "b": 8.862, "c": 5.567}, "sites": [["In", "4g", 0.2754, 0, 0], ["Cr", "4j", 0, 0.2429, 0.5], ["F", "2c", 0.5, 0, 0.5], ["F", "4k", 0, 0, 0.2437], ["F", "8m", 0.25, 0.25, 0.2635]]}}, "values": {"formation_energy_eV_per_atom": -2.36, "energy_above_hull_meV_per_atom": 197, "band_gap_eV": 0.0, "states_at_fermi_level_per_eV_per_atom": 0.15, "unenhanced_sommerfeld_coefficient_mJ_per_K2_per_mol_of_atoms": 0.35, "density_g_per_cm3": 5.03, "volume_Å3_per_atom": 14.0, "magnetic_order": "antiferromagnetic", "kind_of_order_is_decided_in_this_method": true, "net_moment_μB_per_formula_unit": 0.0, "dimensions_of_bonding": 2, "is_polar": false, "nearest_neighbours_Å": {"Cr–F": 2.06, "In–F": 2.22}, "neighbours": {"In": "6 F (2 at 2.22 and 4 at 2.63 Å, the nearest two 74° apart) and 1 In at 2.89 Å [2 more F at 3.10 Å]", "Cr": "7 F (4 at 2.06, 1 at 2.24 and 2 at 2.55 Å)", "F1": "2 Cr at 2.24 Å (180° apart)", "F2": "2 In at 2.22 Å (106° apart) and 2 Cr at 2.55 Å", "F3": "2 Cr at 2.06 Å (102° apart) and 2 In at 2.63 Å"}, "shortest_distances_of_other_pairs_Å": {"Cr–Cr": 3.21, "In–Cr": 3.82}, "lowest_mixture_of_other_formulas": [{"formula": "CrF3", "space_group": "R-3c", "share_of_atoms": 0.727, "formation_energy_eV_per_atom": -3.044, "structure_is_from": "the Materials Project"}, {"formula": "InF2", "space_group": "C2/c", "share_of_atoms": 0.136, "formation_energy_eV_per_atom": -2.512, "structure_is_from": "Alexandria"}, {"formula": "In", "share_of_atoms": 0.136}], "energy_above_that_mixture_meV_per_atom": 197}, "notes_on_the_results": {"notes": ["Through its 6 F, In shares edges with 3 In and 4 Cr, and corners with 4 Cr. Through its 7 F, Cr shares edges with 4 In and 3 Cr, and corners with 4 In and 1 Cr.", "The strongest bonds, judged by their lengths, form layers and chains, and the shortest contact between those is Cr–F at 2.55 Å.", "Occupations of the d shells' natural orbitals, out of 1 for each spin, with U = 1 eV on Cr: Cr, majority 0.99 × 3, 0.97, 0.16 and minority 0.11, 0.07, 0.04 × 2, 0.03.", "The electrons with a U may settle in several states, and this is the lowest that a search found in this cell.", "Its electrons could fill whole bands, but these overlap the next by at least 1.21 eV.", "The crystal comes out as a metal with its U, which suits insulators: a U favours moments, and an order of charges or orbitals that would open a gap can be missed."]}, "run_times": {"relaxation_and_ground_state": ["The learned potential PET-OMat, first guess at the structure, which DFT may not use (11 atoms): 9 s on 4 vCPUs (AMD EPYC).", "r²SCAN+U single point, 9 runs (spin-polarised): from 9 s (11 atoms, 60 k-points) to 38 s (11 atoms, 180 k-points, light settings) on 4 vCPUs, summing to 3.1 min.", "r²SCAN+U single point, 10 runs (22 atoms, spin-polarised, light settings): from 5 s (90 k-points) to 17 s (108 k-points) on 16 vCPUs (AMD EPYC), summing to 1.7 min.", "r²SCAN+U search for the lowest filling of the orbitals, 2 runs (spin-polarised, light settings): 16 s (22 atoms, 12 k-points) and 37 s (11 atoms, 3×3×3 k-mesh) on 4 vCPUs (AMD EPYC).", "r²SCAN+U relaxation, 3 runs (spin-polarised): from 12 s (11 atoms, 576 k-points, 2 steps) to 35 s (22 atoms, 288 k-points, 6 steps) on 16 vCPUs (AMD EPYC), summing to 60 s.", "r²SCAN+U single point with band energies (22 atoms, 288 k-points, bands at 145 k-points, spin-polarised): 55 s on 16 vCPUs (AMD EPYC).", "Together these used 74 vCPU-minutes."]}}